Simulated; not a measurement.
{"material": "amorphous Sn₆₁In₃₉ oxide", "nominal_atomic_percent": {"In": 13.9, "O": 64.35, "Sn": 21.75}, "how_its_cells_were_made": "The learned potential PET-MAD-S 1.6 cooled 6 melts of about 101 atoms (starting temperature 3400 to 3800 K) at 75 to 240 K/ps, with its pressure corrected to DFT's, to 45% of their starting temperature, and then to 300 K in a few ps. VASP, in r²SCAN+rVV10 without spin, then relaxed each glass's atoms and volume at 0 K. Springs kept the hot anions from pairing. So fast a quench leaves more disorder than a real glass has, and the composition may really crystallise or unmix.", "cell": "Number 2 of 6. One cell's values scatter about the glass's.", "atoms_in_the_cell": {"In": 14, "O": 65, "Sn": 22}, "structure": {"method": "A learned potential's quench, last relaxed in r²SCAN+rVV10 by our DFT code.", "cubic_cell_side_angstrom": 10.855, "positions_angstrom": {"In": [[8.79, 10.55, 4.61], [1.93, 4.96, 0.33], [0.44, 1.23, 6.76], [5.91, 0.44, 3.22], [10.85, 5.25, 6.89], [2.84, 0.61, 4.13], [4.74, 6.96, 0.13], [7.75, 5.04, 10.79], [10.17, 5.59, 2.77], [3.02, 2.13, 9.91], [6.06, 8.83, 6.0], [4.35, 9.94, 8.7], [9.15, 2.99, 5.19], [9.78, 8.56, 7.13]], "O": [[5.67, 10.53, 7.26], [6.73, 1.69, 9.4], [4.76, 1.26, 4.8], [6.11, 9.83, 1.56], [4.21, 8.81, 4.78], [6.97, 4.47, 1.95], [2.03, 5.85, 7.21], [1.9, 2.39, 3.66], [1.17, 4.47, 2.33], [5.37, 4.7, 7.03], [10.32, 4.52, 8.73], [0.6, 3.22, 0.07], [8.53, 8.71, 0.65], [7.52, 10.27, 9.5], [6.0, 1.99, 1.56], [6.38, 6.78, 5.35], [6.96, 9.52, 4.08], [10.25, 1.48, 2.09], [1.04, 8.16, 7.31], [2.02, 10.75, 5.85], [0.29, 5.55, 4.71], [3.38, 5.63, 4.17], [0.21, 7.37, 2.04], [9.25, 3.77, 3.22], [9.25, 6.58, 6.67], [4.34, 0.38, 10.44], [7.99, 0.69, 1.16], [9.32, 7.83, 9.18], [5.66, 4.17, 10.46], [3.85, 5.51, 1.33], [2.38, 4.04, 9.38], [1.9, 7.89, 4.24], [8.55, 3.14, 0.11], [1.7, 1.25, 8.49], [10.11, 0.85, 10.17], [1.2, 6.75, 10.25], [5.71, 7.08, 2.72], [3.68, 8.4, 7.42], [2.49, 9.34, 9.71], [1.79, 0.74, 0.37], [8.32, 6.79, 3.15], [10.61, 10.35, 7.85], [3.96, 0.25, 2.45], [3.42, 8.19, 1.5], [0.36, 3.32, 6.02], [7.72, 4.53, 5.39], [9.59, 5.73, 0.66], [9.17, 1.93, 7.82], [6.69, 2.36, 6.8], [3.86, 6.26, 9.19], [0.22, 9.4, 0.2], [5.43, 3.96, 3.81], [6.82, 7.69, 7.78], [7.68, 1.55, 3.81], [6.84, 6.86, 0.13], [10.33, 9.08, 5.13], [4.29, 2.68, 8.26], [3.18, 2.93, 1.07], [1.52, 10.23, 2.7], [9.41, 9.67, 2.76], [8.12, 9.97, 6.57], [10.05, 1.17, 5.13], [5.37, 8.72, 10.0], [7.55, 4.81, 8.61], [3.18, 3.55, 5.92]], "Sn": [[6.13, 3.4, 8.62], [7.51, 0.63, 7.79], [5.16, 3.04, 5.59], [3.76, 7.35, 3.35], [7.36, 8.29, 9.64], [3.42, 4.55, 7.78], [2.41, 8.81, 5.93], [2.94, 10.1, 1.1], [1.87, 4.33, 4.44], [7.35, 8.39, 2.33], [9.97, 2.8, 9.57], [7.35, 5.92, 6.92], [0.32, 8.8, 3.39], [9.72, 10.67, 1.03], [1.16, 2.39, 1.78], [2.3, 7.37, 8.66], [4.99, 3.78, 1.53], [10.28, 7.5, 0.1], [0.82, 10.6, 9.48], [6.81, 5.54, 3.77], [6.33, 0.41, 0.09], [8.21, 2.53, 2.04]]}}, "density": {"method": "The volume that VASP's r²SCAN+rVV10 gave after the learned potential's quench.", "known_error": "It was 4% from the measured density (root mean square) in 45 oxide glasses and dense films.", "g_per_cm3": 6.83}, "thermal_conductivity": {"method": "Calculated by the harmonic theory of Allen and Feldman, in r²SCAN+rVV10 without spin, by our plane-wave PAW DFT code. That relaxed the cell's atoms again at its volume, to 0.003 eV/Å, and found its force constants by perturbation theory, at 500 eV and Γ. They were interpolated to 4×4×4 wavevectors, with the long-ranged forces of the Born charges. A mode's diffusivity sums its couplings to the others by the heat flux, and we gave that sum's delta function a Gaussian's standard deviation of 1 meV, which is four spacings of the lower half of the modes. The modes have Bose–Einstein statistics, and the structure is frozen at every temperature. Anharmonicity, the long free paths of sound waves, any electrons' heat and a film's interfaces are left out.", "known_error": "It usually reads low, and it failed its check on films. For about 55 bulk oxide glasses at room temperature, it gave a median 0.8 of the measured value, and 0.65 to 1.1 for eight in ten. About a quarter of those were measured as diffusivities, which we multiplied by our own heat capacities. For 19 oxide and nitride films the median was 0.8 too, but that range was 0.5 to 1.6, and it predicted the changes between one laboratory's films no better than assuming none. In–Zn and In–Ga–Zn oxides read 0.45 to 0.75, and no oxide of Hf or Zr could be checked. Other temperatures are nearly unchecked, and the cold values can be much lower still, as Si₃N₄'s was at 100 K.", "at_300_k_w_per_m_k": 0.808, "along_x_y_and_z_at_300_k_w_per_m_k": [0.761, 0.826, 0.838], "by_temperature_w_per_m_k": {"100 K": 0.442, "150 K": 0.586, "200 K": 0.688, "250 K": 0.759, "300 K": 0.808, "400 K": 0.869, "500 K": 0.902, "600 K": 0.922}}, "dielectric_response": {"method": "Perturbation theory in r²SCAN+rVV10 by our DFT code, on a shifted 2×2×2 mesh, with the ions' part from the harmonic modes at Γ. One soft mode can dominate that part in a cell.", "known_error": "These weren't themselves checked against measurements. In 356 oxide cells both constants were a median 2% above those of a method in VASP, whose static constant erred by about 25% against measured oxides. That one was 1.6 to 1.8 times too high for five of nine films with much La or Zr, and only 0.4 to 0.6 of the four highest measured constants, those of Nb₂O₅, SrTa₂O₆, LaLuO₃ and a bismuth borate.", "electronic_dielectric_constant": 4.51, "static_dielectric_constant": 16.6, "mean_born_charges_e": {"In": 3.38, "O": -2.12, "Sn": 4.12}}, "notes_on_the_results": {"remarks": ["1 of the 6 melts showed Bragg peaks at first, and ended amorphous only when cooled again, faster."]}, "run_times": ["r²SCAN+rVV10 relaxation, perturbation theory with a field and Allen–Feldman sums in our DFT code (101 atoms): 655 s on 16 vCPUs (AMD EPYC)."]}